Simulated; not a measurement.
{"material": "amorphous Al₃₈Si₂₈Sr₂₀Hf₁₄ oxynitride with 22% N", "nominal_atomic_percent": {"Al": 15.51, "Hf": 5.71, "N": 13.02, "O": 46.17, "Si": 11.43, "Sr": 8.16}, "how_its_cells_were_made": "The learned potential PET-MAD-S 1.6 cooled 6 melts of about 100 atoms (starting temperature 4100 to 4300 K) at 90 to 95 K/ps, with its pressure corrected to DFT's, to 45% of their starting temperature, and then to 300 K in a few ps. VASP, in r²SCAN+rVV10 without spin, then relaxed each glass's atoms and volume at 0 K. Springs kept the hot anions from pairing. So fast a quench leaves more disorder than a real glass has, and the composition may really crystallise or unmix.", "cell": "Number 1 of 6. One cell's values scatter about the glass's.", "atoms_in_the_cell": {"Al": 15, "Hf": 6, "N": 13, "O": 45, "Si": 11, "Sr": 8}, "structure": {"method": "A learned potential's quench, last relaxed in r²SCAN+rVV10 by our DFT code.", "cubic_cell_side_angstrom": 11.022, "positions_angstrom": {"Al": [[2.43, 3.27, 10.1], [0.28, 5.44, 4.25], [9.25, 9.42, 2.9], [2.22, 7.3, 6.29], [8.07, 3.87, 8.27], [2.89, 6.29, 0.13], [7.46, 8.56, 4.59], [9.33, 8.88, 10.32], [6.88, 9.29, 1.29], [0.44, 0.35, 3.21], [2.67, 1.56, 1.47], [8.46, 5.77, 10.91], [4.92, 8.59, 6.14], [2.98, 10.18, 4.72], [4.47, 10.57, 2.25]], "Hf": [[10.46, 1.77, 8.6], [9.31, 3.25, 0.6], [1.84, 9.52, 0.32], [10.85, 8.64, 4.89], [1.92, 10.08, 7.75], [10.9, 6.85, 1.45]], "N": [[6.24, 3.41, 8.48], [10.56, 8.14, 2.91], [9.05, 9.59, 4.78], [6.75, 5.76, 0.47], [3.97, 2.82, 6.84], [9.77, 0.06, 2.32], [1.18, 0.38, 1.44], [4.32, 6.65, 10.01], [0.98, 5.5, 2.58], [3.06, 8.98, 6.12], [8.39, 1.88, 8.11], [8.81, 4.22, 9.91], [1.71, 7.57, 0.75]], "O": [[9.32, 2.54, 4.56], [0.23, 0.06, 8.07], [3.02, 5.67, 5.51], [0.95, 6.89, 5.07], [10.87, 2.49, 6.79], [5.32, 4.55, 4.6], [3.6, 4.11, 9.1], [3.62, 10.22, 0.74], [3.8, 1.08, 2.72], [1.99, 4.71, 0.16], [0.76, 1.61, 4.35], [9.97, 1.34, 10.77], [5.59, 8.29, 0.7], [2.73, 6.76, 7.88], [2.5, 3.2, 2.22], [7.53, 6.84, 5.01], [3.49, 0.29, 7.98], [9.58, 5.48, 4.56], [6.18, 10.73, 1.99], [3.85, 9.44, 3.42], [4.97, 7.15, 5.13], [0.98, 2.88, 9.26], [0.65, 8.5, 7.03], [0.16, 3.16, 1.29], [7.65, 8.61, 2.75], [3.76, 0.58, 5.43], [6.24, 1.04, 9.81], [4.91, 5.46, 7.3], [6.36, 9.43, 5.62], [2.34, 9.36, 9.45], [5.12, 8.08, 7.85], [8.33, 5.03, 6.95], [4.19, 6.11, 1.39], [9.51, 8.7, 8.58], [1.19, 10.1, 4.31], [5.93, 0.89, 7.2], [9.59, 7.35, 6.4], [3.31, 2.08, 10.96], [9.41, 5.22, 1.37], [11.01, 6.28, 8.39], [7.92, 9.58, 10.96], [7.68, 2.92, 1.67], [0.74, 3.99, 5.06], [9.51, 7.25, 10.92], [10.72, 9.84, 10.98]], "Si": [[10.58, 0.26, 0.82], [4.71, 3.82, 7.93], [1.35, 4.16, 1.66], [4.27, 6.8, 8.37], [4.66, 5.63, 5.54], [10.45, 7.61, 7.8], [6.72, 1.74, 8.46], [8.72, 6.06, 5.8], [4.29, 1.18, 6.86], [10.79, 2.63, 5.16], [5.4, 6.69, 0.37]], "Sr": [[4.97, 10.02, 9.77], [8.23, 10.44, 7.02], [5.73, 3.14, 0.08], [7.42, 5.15, 2.99], [1.36, 4.5, 7.45], [7.72, 1.26, 3.37], [3.21, 2.89, 4.45], [3.08, 7.14, 3.21]]}}, "density": {"method": "The volume that VASP's r²SCAN+rVV10 gave after the learned potential's quench.", "known_error": "It was 4% from the measured density (root mean square) in 45 oxide glasses and dense films.", "g_per_cm3": 4.2}, "thermal_conductivity": {"method": "Calculated by the harmonic theory of Allen and Feldman, in r²SCAN+rVV10 without spin, by our plane-wave PAW DFT code. That relaxed the cell's atoms again at its volume, to 0.003 eV/Å, and found its force constants by perturbation theory, at 500 eV and Γ. They were interpolated to 4×4×4 wavevectors, with the long-ranged forces of the Born charges. A mode's diffusivity sums its couplings to the others by the heat flux, and we gave that sum's delta function a Gaussian's standard deviation of 1.4 meV, which is four spacings of the lower half of the modes. The modes have Bose–Einstein statistics, and the structure is frozen at every temperature. Anharmonicity, the long free paths of sound waves, any electrons' heat and a film's interfaces are left out.", "known_error": "It usually reads low, and it failed its check on films. For about 55 bulk oxide glasses at room temperature, it gave a median 0.8 of the measured value, and 0.65 to 1.1 for eight in ten. About a quarter of those were measured as diffusivities, which we multiplied by our own heat capacities. For 19 oxide and nitride films the median was 0.8 too, but that range was 0.5 to 1.6, and it predicted the changes between one laboratory's films no better than assuming none. In–Zn and In–Ga–Zn oxides read 0.45 to 0.75, and no oxide of Hf or Zr could be checked. Other temperatures are nearly unchecked, and the cold values can be much lower still, as Si₃N₄'s was at 100 K.", "at_300_k_w_per_m_k": 0.729, "along_x_y_and_z_at_300_k_w_per_m_k": [0.758, 0.702, 0.727], "by_temperature_w_per_m_k": {"100 K": 0.367, "150 K": 0.506, "200 K": 0.604, "250 K": 0.676, "300 K": 0.729, "400 K": 0.799, "500 K": 0.841, "600 K": 0.867}}, "dielectric_response": {"method": "Perturbation theory in r²SCAN+rVV10 by our DFT code, on a shifted 2×2×2 mesh, with the ions' part from the harmonic modes at Γ. One soft mode can dominate that part in a cell.", "known_error": "These weren't themselves checked against measurements. In 356 oxide cells both constants were a median 2% above those of a method in VASP, whose static constant erred by about 25% against measured oxides. That one was 1.6 to 1.8 times too high for five of nine films with much La or Zr, and only 0.4 to 0.6 of the four highest measured constants, those of Nb₂O₅, SrTa₂O₆, LaLuO₃ and a bismuth borate.", "electronic_dielectric_constant": 3.18, "static_dielectric_constant": 9.1, "mean_born_charges_e": {"Al": 2.62, "Hf": 4.14, "N": -2.33, "O": -1.95, "Si": 3.1, "Sr": 2.5}}, "run_times": ["r²SCAN+rVV10 relaxation, perturbation theory with a field and Allen–Feldman sums in our DFT code (98 atoms): 545 s on 16 vCPUs (AMD EPYC)."]}